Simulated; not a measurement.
{"material": "amorphous La₀.₇Si₀.₃O₁N₀.₄₃ on GaN", "family": "amorphous insulators on GaN and silicon carbide", "design": {"channel": "GaN", "host": "La", "guest": "Si", "share": 0.3, "nitrogen": 0.3}, "what": "one cell of amorphous La₀.₇Si₀.₃O₁N₀.₄₃", "formula": "La28N18O39Si12", "method": "Quenched from the melt with the learned potential PET-MAD, which also gave the vibrations, and relaxed with its cell in r²SCAN (our DFT code). The gap with vibrations is from one snapshot, so its difference from the gap at rest is noisy. A gap is at Γ. It passes over one filled level for every 20 anions, and up to as many empty ones that are spread over fewer than ten atoms. The optical permittivity is from r²SCAN in VASP.", "check_against_measurements": {"summary": "Barriers for holes were compared with 18 photoemission values from three groups, mostly of simple oxides on GaN. A change of insulator within one group's values was 0.63 eV off, against 1.03 eV for predicting no change, but among the metal oxides alone it was hardly better than predicting no change. Barriers for electrons failed the same check (1.6 eV off, no better than no change), and oxynitrides, the interface's own dipole and the other properties are unchecked.", "properties": {"barrier for holes": {"bar": "missed, with an error in a change of 0.63 eV, where 0.5 was allowed and predicting no change gives 1.03", "least_change_taken_as_resolved": "0.65 eV"}}, "failed": {"barrier for electrons": "an error in a change of 1.63 eV, against a bar of 0.50 and 1.60 for predicting no change"}}, "known_limit": "Against 12 measured cases on GaN and SiC, ten of this method's conduction edges were within about 0.8 eV, as often high as low. MgO's was about 3 eV too low, and that of an oxide of Al and Ti 1.5 eV too high. So a change in the barrier for electrons between insulators was no better than predicting none.", "caveats": ["By our own rule, a cell is partly crystallised if its cations' strongest Bragg peak is over half a perfect crystal's. Glassy ones have 0.15 to 0.4 of it, and some lie between.", "The hybrid's gaps of these glasses can miss those of real films by about 2 eV either way. Silica's is 9.9 eV against a measured 8.9 (Afanas'ev and Stesmans, 2000), and MgO's barriers on GaN are 2.3 eV for holes and 0.1 for electrons, against a measured 1.2 and 2.8 (Supardan and colleagues, 2019)."], "quench_ps": 13.8, "partly_crystallised": false, "density_g_cm3": 5.403, "optical_permittivity_zz": 4.369, "gap_ev": {"r2scan": 3.037, "hse06": 3.907, "dielectric_dependent_pbe0": 4.478, "dielectric_dependent_pbe0_with_vibrations": 4.481}, "cations": {"La": {"anions_around": 6.393, "median_bond_angstrom": 2.524}, "Si": {"anions_around": 4.0, "median_bond_angstrom": 1.687}}, "largest_force_left_ev_angstrom": 0.028, "structure_from_learned_potential": {"lattice_angstrom": [[11.66, 0.0, 0.0], [0.0, 11.66, 0.0], [0.0, 0.0, 11.66]], "sites_fractional": [["O", 0.6054, 0.5037, 0.3833], ["N", 0.3764, 0.1775, 0.6547], ["O", 0.3922, 0.3995, 0.1124], ["N", 0.5035, 0.219, 0.2428], ["La", 0.5107, 0.0282, 0.589], ["Si", 0.8333, 0.0113, 0.0462], ["O", 0.0532, 0.0731, 0.8404], ["La", 0.5116, 0.9997, 0.2053], ["La", 0.5804, 0.553, 0.858], ["O", 0.5119, 0.8459, 0.0758], ["O", 0.75, 0.6282, 0.2177], ["La", 0.3095, 0.8343, 0.4224], ["N", 0.4715, 0.6841, 0.6994], ["O", 0.0746, 0.3292, 0.098], ["O", 0.1925, 0.0539, 0.4929], ["La", 0.9988, 0.2996, 0.28], ["Si", 0.2212, 0.4001, 0.5021], ["O", 0.6006, 0.7155, 0.5033], ["La", 0.0551, 0.5992, 0.4231], ["Si", 0.9929, 0.8311, 0.5181], ["N", 0.9044, 0.9267, 0.1414], ["O", 0.485, 0.3889, 0.6585], ["La", 0.6426, 0.3075, 0.3582], ["N", 0.3926, 0.6596, 0.3423], ["La", 0.1847, 0.1527, 0.6797], ["La", 0.2717, 0.5301, 0.254], ["Si", 0.4231, 0.259, 0.1316], ["N", 0.9888, 0.9466, 0.4261], ["La", 0.8908, 0.6505, 0.7495], ["O", 0.2518, 0.7408, 0.7818], ["O", 0.2993, 0.1944, 0.1513], ["Si", 0.6019, 0.726, 0.6424], ["Si", 0.9199, 0.0984, 0.874], ["La", 0.7648, 0.5859, 0.4661], ["La", 0.9696, 0.3579, 0.6521], ["La", 0.4564, 0.5526, 0.5061], ["Si", 0.374, 0.511, 0.0158], ["N", 0.8509, 0.9687, 0.8982], ["La", 0.6123, 0.9149, 0.907], ["N", 0.5546, 0.2173, 0.5158], ["O", 0.9295, 0.5426, 0.5866], ["Si", 0.0647, 0.0705, 0.4355], ["La", 0.5576, 0.6918, 0.2325], ["La", 0.6774, 0.2667, 0.6901], ["La", 0.0713, 0.502, 0.9992], ["N", 0.6471, 0.3649, 0.8705], ["O", 0.1246, 0.6881, 0.2581], ["O", 0.8978, 0.4918, 0.3141], ["O", 0.1215, 0.7746, 0.5015], ["O", 0.867, 0.1829, 0.7778], ["O", 0.6283, 0.0769, 0.7589], ["N", 0.3549, 0.3477, 0.4667], ["N", 0.8013, 0.3178, 0.5297], ["O", 0.2448, 0.543, 0.5313], ["N", 0.1695, 0.3524, 0.6302], ["La", 0.0991, 0.885, 0.2147], ["La", 0.8072, 0.9743, 0.6822], ["O", 0.6446, 0.8522, 0.6845], ["O", 0.4219, 0.8632, 0.8513], ["La", 0.237, 0.531, 0.7407], ["O", 0.6966, 0.6236, 0.6766], ["N", 0.1381, 0.403, 0.381], ["N", 0.253, 0.5821, 0.0557], ["O", 0.1638, 0.9181, 0.0188], ["Si", 0.8216, 0.5097, 0.1973], ["Si", 0.8476, 0.1894, 0.4796], ["O", 0.9075, 0.1422, 0.0107], ["O", 0.2371, 0.2181, 0.8736], ["O", 0.4837, 0.5973, 0.046], ["O", 0.7137, 0.7234, 0.9117], ["O", 0.8269, 0.1789, 0.3372], ["O", 0.0973, 0.1101, 0.3002], ["O", 0.0415, 0.4989, 0.8019], ["N", 0.959, 0.8337, 0.6629], ["O", 0.9899, 0.7115, 0.9203], ["O", 0.3043, 0.893, 0.2202], ["La", 0.3297, 0.7901, 0.0338], ["La", 0.8423, 0.7406, 0.0512], ["O", 0.3619, 0.8789, 0.6273], ["O", 0.8975, 0.7455, 0.4512], ["N", 0.3795, 0.4707, 0.8779], ["La", 0.0873, 0.8632, 0.8423], ["O", 0.6345, 0.8706, 0.2899], ["La", 0.6918, 0.2571, 0.0286], ["La", 0.3193, 0.1656, 0.3596], ["Si", 0.4388, 0.2831, 0.5718], ["La", 0.4243, 0.2745, 0.8376], ["N", 0.6955, 0.0416, 0.076], ["O", 0.7681, 0.077, 0.5209], ["N", 0.9916, 0.1751, 0.51], ["O", 0.901, 0.5443, 0.0875], ["La", 0.1494, 0.1534, 0.0257], ["O", 0.7543, 0.3909, 0.1726], ["O", 0.4866, 0.2094, 0.0168], ["Si", 0.377, 0.7932, 0.7371], ["La", 0.8009, 0.9641, 0.3224], ["O", 0.4276, 0.0013, 0.4003]]}, "structure_after_r2scan": {"lattice_angstrom": [[12.493, 0.356, 0.1], [0.356, 11.129, -0.095], [0.1, -0.095, 11.292]], "sites_fractional": [["O", 0.6062, 0.5129, 0.3957], ["N", 0.4033, 0.1611, 0.6253], ["O", 0.3732, 0.3731, 0.0591], ["N", 0.5505, 0.2668, 0.1769], ["La", 0.5182, 0.9883, 0.5381], ["Si", 0.8413, 0.0224, 0.0525], ["O", 0.0615, 0.1149, 0.8608], ["La", 0.5374, 0.0348, 0.2238], ["La", 0.5737, 0.5795, 0.8719], ["O", 0.5005, 0.8585, 0.1151], ["O", 0.7376, 0.6371, 0.2242], ["La", 0.2844, 0.8143, 0.4414], ["N", 0.4772, 0.6994, 0.7053], ["O", 0.094, 0.3266, 0.1031], ["O", 0.1752, 0.0412, 0.4996], ["La", 0.9973, 0.2902, 0.2718], ["Si", 0.2285, 0.392, 0.5053], ["O", 0.5836, 0.7295, 0.5013], ["La", 0.0474, 0.579, 0.4167], ["Si", 0.9817, 0.8273, 0.5216], ["N", 0.9029, 0.9289, 0.1511], ["O", 0.5302, 0.3505, 0.5955], ["La", 0.6459, 0.3145, 0.3449], ["N", 0.3863, 0.6403, 0.3459], ["La", 0.2349, 0.1189, 0.6905], ["La", 0.2817, 0.5057, 0.2465], ["Si", 0.4419, 0.2483, 0.0986], ["N", 0.9827, 0.9503, 0.4321], ["La", 0.8932, 0.6466, 0.7628], ["O", 0.2561, 0.7507, 0.7773], ["O", 0.3488, 0.1686, 0.163], ["Si", 0.5978, 0.7346, 0.6443], ["Si", 0.9329, 0.128, 0.8915], ["La", 0.7702, 0.5685, 0.4767], ["La", 0.9936, 0.3448, 0.6623], ["La", 0.4526, 0.5432, 0.521], ["Si", 0.3646, 0.5076, 0.9856], ["N", 0.8841, 0.9867, 0.9028], ["La", 0.5829, 0.9462, 0.9183], ["N", 0.5275, 0.1675, 0.422], ["O", 0.9351, 0.5368, 0.594], ["Si", 0.0578, 0.0703, 0.4381], ["La", 0.5542, 0.7099, 0.2815], ["La", 0.6953, 0.2802, 0.6946], ["La", 0.0634, 0.5289, 0.0317], ["N", 0.6283, 0.3809, 0.8645], ["O", 0.1045, 0.6356, 0.23], ["O", 0.8974, 0.4938, 0.2999], ["O", 0.1022, 0.7618, 0.4892], ["O", 0.8741, 0.2147, 0.7949], ["O", 0.6471, 0.0997, 0.7903], ["N", 0.3564, 0.3435, 0.4527], ["N", 0.7983, 0.3445, 0.5257], ["O", 0.2412, 0.54, 0.5412], ["N", 0.1829, 0.3299, 0.6333], ["La", 0.0782, 0.8612, 0.2186], ["La", 0.7971, 0.9747, 0.7093], ["O", 0.6356, 0.8677, 0.6837], ["O", 0.4099, 0.8709, 0.872], ["La", 0.2212, 0.5367, 0.7562], ["O", 0.6932, 0.6291, 0.6751], ["N", 0.149, 0.3882, 0.38], ["N", 0.2459, 0.5783, 0.0244], ["O", 0.1636, 0.9275, 0.0264], ["Si", 0.8123, 0.514, 0.19], ["Si", 0.8498, 0.2067, 0.4799], ["O", 0.8957, 0.1648, 0.0339], ["O", 0.2834, 0.1888, 0.872], ["O", 0.4576, 0.5909, 0.045], ["O", 0.7006, 0.7579, 0.9102], ["O", 0.8246, 0.1806, 0.3372], ["O", 0.0992, 0.1004, 0.2978], ["O", 0.0399, 0.5011, 0.817], ["N", 0.9546, 0.8293, 0.6722], ["O", 0.9786, 0.7247, 0.9385], ["O", 0.2537, 0.8578, 0.2444], ["La", 0.3318, 0.7925, 0.0597], ["La", 0.8149, 0.7592, 0.0572], ["O", 0.3551, 0.901, 0.6402], ["O", 0.8898, 0.7493, 0.4501], ["N", 0.3889, 0.4792, 0.8399], ["La", 0.0721, 0.8728, 0.859], ["O", 0.633, 0.9062, 0.3434], ["La", 0.6864, 0.2578, 0.0214], ["La", 0.2936, 0.1449, 0.3639], ["Si", 0.4544, 0.255, 0.5235], ["La", 0.4479, 0.2733, 0.8127], ["N", 0.7064, 0.0304, 0.0775], ["O", 0.7838, 0.0989, 0.5462], ["N", 0.9865, 0.194, 0.4945], ["O", 0.8725, 0.5477, 0.0676], ["La", 0.1873, 0.1511, 0.029], ["O", 0.7533, 0.3908, 0.1738], ["O", 0.4895, 0.1617, 0.9864], ["Si", 0.3744, 0.8044, 0.7481], ["La", 0.8065, 0.9616, 0.3398], ["O", 0.3987, 0.9654, 0.386]]}, "run_times": ["r²SCAN and HSE06 on the channel's crystal in our DFT code (4 atoms): 11 s on 16 vCPUs (Intel Xeon).", "melt, quench and vibrations of the glass with PET-MAD, 6 runs (97 atoms): 1,858 to 2,041 s each on 4 vCPUs (AMD EPYC).", "r²SCAN relaxation of the glass in our DFT code, 6 runs (97 atoms): 302 to 927 s each on 16 vCPUs (Intel Xeon).", "levels of the glass in our DFT code, once with HSE06 and twice with dielectric-dependent PBE0, 6 runs (97 atoms): 361 to 512 s each on 16 vCPUs (Intel Xeon).", "melt and quench of the insulator on the channel with PET-MAD, 10 runs (283 atoms): 1,113 to 5,206 s each on 16 vCPUs (AMD EPYC).", "r²SCAN relaxation of the stack in our DFT code, 10 runs (373 atoms): 660 to 1,631 s each on 16 vCPUs (Intel Xeon)."]}